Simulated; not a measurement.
{"formula": "HfAlSi", "space_group": "Cmcm", "property": "orbital make-up of the electronic states", "method": {"name": "r²SCAN, with Löwdin's projections of the states", "program": "our DFT code", "known_error": "In our tests on 61 crystals, our DFT code and VASP agreed within 0.05 eV on a centre and 1 point on a share nine times in ten, but another choice of orbitals often changes a share by 10 to 60% of itself, and typically moves a centre by 0.1 eV, or by 0.3 for an early metal's d and 0.7 for a metal's p."}, "notes": ["Our DFT code projects the states on free atoms' orbitals, made orthogonal by Löwdin's method, and our own script averages over energy, so counts and shares are approximate.", "A shell's centre is the mean energy of the middle 80% of its filled states, over all its element's atoms, and its marks are the means around their 10% and 90% points. Its count includes its share of the bonds, so a formally empty shell has one too.", "Energies are from the Fermi level, and states are counted down to −17 eV. A shell may have gaps between its marks, so its centre is a mean and needn't be a level. Weight in a distant band can pull a mark far out, and the centre too.", "Densities of states are of both spins, and are converged to about 5%, except beside narrow peaks and in dips. Those at the Fermi level are averaged over about 0.1 eV, so beside a steep edge they take in its tail.", "The rest of the states lies in shells that aren't named, such as most elements' outer s, or in no orbital, as between the atoms. Most metals' empty p shells aren't projected on, so their neighbours' counts and shares take in part of that weight.", "These states are calculated without spin–orbit coupling, which would split Hf 5d."], "values": {"filled_shells": {"Hf 5d": {"electrons_per_atom": 3.3, "centre_eV": -2.87, "lower_mark_eV": -7.3, "upper_mark_eV": -0.5}, "Al 3p": {"electrons_per_atom": 2.1, "centre_eV": -5.17, "lower_mark_eV": -10.3, "upper_mark_eV": -1.8}, "Si 3p": {"electrons_per_atom": 3.0, "centre_eV": -4.13, "lower_mark_eV": -7.7, "upper_mark_eV": -1.6}}, "states_at_the_fermi_level_per_eV_per_atom": 0.43, "mean_states_per_eV_per_atom_in_ranges_from_the_fermi_level": {"−1.5 to 0 eV": 0.32, "−0.3 to 0 eV": 0.41, "0 to 0.3 eV": 0.45, "0 to 1.5 eV": 0.47}, "shares_at_the_fermi_level_percent": {"Hf 5d": 59, "Al 3p": 12, "Si 3p": 11, "the rest": 18}, "states_at_the_fermi_level_per_eV_per_atom_of_its_element": {"Hf 5d": 0.76, "Al 3p": 0.16, "Si 3p": 0.14}}, "structure": {"cell": {"a": 3.954, "b": 9.254, "c": 5.379}, "sites": [["Hf", "4c", 0, 0.2973, 0.25], ["Al", "4a", 0, 0, 0], ["Si", "4c", 0, 0.6017, 0.25]], "relaxed_in": "r²SCAN", "starting_structure": "a calculated one from the Alexandria database"}, "ground_state": {"method": "r²SCAN", "program": "our DFT code", "energy_above_hull_meV_per_atom": 63, "magnetic_order": "none"}, "notes_on_the_results": {"notes": ["Within 1.5 eV of the Fermi level the density of states, per eV and atom and averaged over about 0.1 eV, is highest (0.53) at +0.60 eV. Within 1.5 eV of the Fermi level it is lowest (0.22) at −0.80 eV."]}, "run_times": {"this_property": ["Our DFT code, r²SCAN single point with density of states (6 atoms, 700 k-points, 3,888-point k-mesh for the density of states): 20 s on 16 vCPUs (Intel Xeon)."]}}